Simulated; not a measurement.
{"formula": "Ca2MgIn2", "space_group": "C2/m", "property": "relaxed structure and formation energy", "method": {"name": "r²SCAN", "program": "dft", "known_error": "On alloys and other crystals with few anions or none in our tests, it missed measured formation enthalpies by 0.05 eV per atom and volumes by 1.5% on average. Its competing phases and elements may have used any of our builds. Put on one zero, their energies agreed within 0.13 meV per atom in nine of ten, but about one magnetic run in fifty ended in another state."}, "notes": ["A learned potential took the relaxation's first steps, and DFT finished it. No distortion of lower symmetry was looked for, except any that an order of spins or orbitals brings, so the crystal may be unstable against one.", "The hull is built from a list of measured and predicted phases of these elements, in the same method. Most of those were relaxed by a learned potential and then loosely by DFT, which in a few left the potential's cell as it was.", "The states at the Fermi level are averaged over about 0.1 eV.", "A label such as Ca1 counts that element's sites, in the structure's order.", "The formation energy is relative to fcc Ca, hcp Mg and tetragonal In.", "Our list of phases has no other structure of this formula, so none was compared."], "structure": {"cell": {"a": 11.908, "b": 4.854, "c": 11.259, "beta": 116.48}, "sites": [["Ca", "4i", 0.0056, 0, 0.3301], ["Ca", "4i", 0.1785, 0, 0.0975], ["Mg", "4i", 0.2789, 0, 0.6358], ["In", "4i", 0.3652, 0, 0.4184], ["In", "4i", 0.4785, 0, 0.1197]], "relaxed_in": "r²SCAN", "before_relaxation": {"source": "a calculated one from the Alexandria database", "space_group": "C2/m", "cell": {"a": 11.916, "b": 4.88, "c": 11.219, "beta": 115.84}, "sites": [["Ca", "4i", 0.0079, 0, 0.3325], ["Ca", "4i", 0.1779, 0, 0.0963], ["Mg", "4i", 0.2789, 0, 0.639], ["In", "4i", 0.3649, 0, 0.4163], ["In", "4i", 0.4759, 0, 0.1219]]}}, "values": {"formation_energy_eV_per_atom": -0.446, "energy_above_hull_meV_per_atom": 39, "cohesive_energy_eV_per_atom": 2.58, "band_gap_eV": 0.0, "states_at_fermi_level_per_eV_per_atom": 0.52, "unenhanced_sommerfeld_coefficient_mJ_per_K2_per_mol_of_atoms": 1.22, "density_g_per_cm3": 3.81, "volume_Å3_per_atom": 29.12, "magnetic_order": "none", "dimensions_of_bonding": 3, "is_polar": false, "nearest_neighbours_Å": {"Mg–In": 2.88, "In–In": 2.9, "Ca–In": 3.29}, "neighbours": {"Ca1": "7 In at 3.30 to 3.94 Å, 4 Mg (2 at 3.43, 1 at 3.53 and 1 at 3.58 Å) and 2 Ca at 3.89 and 3.99 Å", "Ca2": "6 In at 3.29 to 3.49 Å, 2 Mg at 3.72 Å and 4 Ca (1 at 3.82, 1 at 3.99 and 2 at 4.12 Å)", "Mg": "4 In (2 at 2.88, 1 at 2.97 and 1 at 3.05 Å), 6 Ca at 3.43 to 3.72 Å and 2 Mg at 3.72 Å", "In1": "3 Mg (2 at 2.88 and 1 at 3.05 Å), 1 In at 2.90 Å and 5 Ca (1 at 3.29, 2 at 3.34 and 2 at 3.52 Å)", "In2": "1 In at 2.96 Å, 1 Mg at 2.97 Å and 7 Ca at 3.30 to 3.49 Å"}, "lowest_mixture_of_other_formulas": [{"formula": "CaMgIn", "space_group": "P-62m", "share_of_atoms": 0.6, "formation_energy_eV_per_atom": -0.419, "structure_is_from": "OQMD"}, {"formula": "CaIn", "space_group": "I4/mmm", "share_of_atoms": 0.4, "formation_energy_eV_per_atom": -0.586, "structure_is_from": "the Materials Project"}], "energy_above_that_mixture_meV_per_atom": 39}, "notes_on_the_results": {"notes": ["No moments survive from a start with parallel spins."]}, "run_times": {"relaxation_and_ground_state": ["The learned potential PET-MAD, first guess at the structure, which DFT may not use (10 atoms): 12 s on 4 vCPUs (AMD EPYC).", "r²SCAN single point, 2 runs (10 atoms): 14 s (120 k-points, light settings) and 25 s (40 k-points, spin-polarised) on 4 vCPUs (AMD EPYC).", "r²SCAN single point, 2 runs (10 atoms): 7 s (120 k-points, spin-polarised, light settings) and 11 s (320 k-points) on 16 vCPUs (AMD EPYC).", "r²SCAN relaxation, 2 runs (10 atoms): 15 s (128 k-points, 7 steps) and 25 s (320 k-points, 5 steps) on 16 vCPUs (AMD EPYC).", "r²SCAN single point with band energies (10 atoms, 192 k-points, bands at 252 k-points): 17 s on 16 vCPUs (AMD EPYC).", "Together these used 23 vCPU-minutes."]}}